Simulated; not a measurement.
{"series": "Core levels after adsorption of the hydrides of group 16 on bare Co(0001)", "what_changes": "the element", "about": "These values are gathered from the members' own records, and the series may have further members that aren't given here. A pair of members is compared in the methods that have both. The methods disagree on it if two put it in opposite orders, each by more than any stated margin, and it's otherwise too close to tell if one is within that margin. Signs are counted likewise. A percentage is null where the mean size is within the margin. Agreement between methods doesn't show that they're right.", "quantities": [{"quantity": "shift of the named atom's line from the free molecule's, in eV", "methods_and_checks": ["Plane-wave PAW DFT in VASP 6.6.1, as the difference of total energies with and without a core hole, corrected on a surface for the hole's periodic images. Each functional takes the same structure, which r²SCAN+rVV10 in our DFT code relaxed, mostly from a learned potential's proposal. Each element's binding energies are tied to one measured line, so the functionals' agreement on their size shows little, and it's their changes between members that test them. The runs have a frozen core, and on our test molecules r²SCAN's 2p shifts of Al, Si, P and S were on average 6 to 7% larger than all-electron PySCF's, by up to 0.6 eV, and some metals' were off by as large a share or more. A small shift whose initial- and final-state parts nearly cancel can be off by a larger one. A member with unlike atoms of an element gives the sort that its note names. Unless the quantity names an element, that atom can be of another element from one member to the next, as the one that binds comes first. Outside metals each face has its own zero, its vacuum level, so a change of binding energy between faces includes that of their potentials, and spectra wouldn't show it as it stands. Members can differ in their site and coverage, and their own records have the known errors."], "members": [{"member": "H2O", "note": "1s of O in H2O, bonded to 2 H, and to Co of the surface; counted from free H2O's O bonded to 2 H", "r²SCAN": -1.62, "RPBE": -1.9, "PBEsol": -1.62}, {"member": "H2S", "note": "2p3/2 of S in H2S, bonded to 2 H, and to 2 Co of the surface; counted from free H2S's S bonded to 2 H", "r²SCAN": -1.17, "RPBE": -1.44, "PBEsol": -1.13}], "agreement": {"margin": 0.1, "all methods": {"on_each_member's_sign": {"agree": 2, "disagree": 0}, "on_each_pair's_order": {"agree": 1, "disagree": 0}}, "RPBE against r²SCAN": {"on_each_member's_sign": {"agree": 2, "disagree": 0}, "on_each_pair's_order": {"agree": 1, "disagree": 0}, "mean_difference": -0.275, "mean_absolute_difference_as_percent_of_the_mean_size": 19.7, "mean_absolute_difference_in_changes_between_members_as_percent_of_their_mean_size": 2.2}, "PBEsol against r²SCAN": {"on_each_member's_sign": {"agree": 2, "disagree": 0}, "on_each_pair's_order": {"agree": 1, "disagree": 0}, "mean_difference": 0.02, "mean_absolute_difference_as_percent_of_the_mean_size": 1.4, "mean_absolute_difference_in_changes_between_members_as_percent_of_their_mean_size": 8.9}}}, {"quantity": "shift from the substrate's own line, of a surface atom that the species has changed, in eV", "methods_and_checks": ["Plane-wave PAW DFT in VASP 6.6.1, as the difference of total energies with and without a core hole, corrected on a surface for the hole's periodic images. Each functional takes the same structure, which r²SCAN+rVV10 in our DFT code relaxed, mostly from a learned potential's proposal. Each element's binding energies are tied to one measured line, so the functionals' agreement on their size shows little, and it's their changes between members that test them. The runs have a frozen core, and on our test molecules r²SCAN's 2p shifts of Al, Si, P and S were on average 6 to 7% larger than all-electron PySCF's, by up to 0.6 eV, and some metals' were off by as large a share or more. A small shift whose initial- and final-state parts nearly cancel can be off by a larger one. A member with unlike atoms of an element gives the sort that its note names. Unless the quantity names an element, that atom can be of another element from one member to the next, as the one that binds comes first. Outside metals each face has its own zero, its vacuum level, so a change of binding energy between faces includes that of their potentials, and spectra wouldn't show it as it stands. Members can differ in their site and coverage, and their own records have the known errors."], "members": [{"member": "H2O", "note": "2p3/2 of surface Co bonded to 9 Co, and to O of the species; its own record has a doubt", "r²SCAN": -0.11, "RPBE": -0.15, "PBEsol": -0.15}, {"member": "H2S", "note": "2p3/2 of surface Co bonded to 9 Co, and to S of the species; its own record has a doubt", "r²SCAN": -0.1, "RPBE": -0.12, "PBEsol": -0.14}], "agreement": {"margin": 0.1, "all methods": {"on_each_member's_sign": {"agree": 1, "disagree": 0, "too_close_to_tell": 1}, "on_each_pair's_order": {"agree": 0, "disagree": 0, "too_close_to_tell": 1}}, "RPBE against r²SCAN": {"on_each_member's_sign": {"agree": 1, "disagree": 0, "too_close_to_tell": 1}, "on_each_pair's_order": {"agree": 0, "disagree": 0, "too_close_to_tell": 1}, "mean_difference": -0.03, "mean_absolute_difference_as_percent_of_the_mean_size": 28.6, "mean_absolute_difference_in_changes_between_members_as_percent_of_their_mean_size": null}, "PBEsol against r²SCAN": {"on_each_member's_sign": {"agree": 1, "disagree": 0, "too_close_to_tell": 1}, "on_each_pair's_order": {"agree": 0, "disagree": 0, "too_close_to_tell": 1}, "mean_difference": -0.04, "mean_absolute_difference_as_percent_of_the_mean_size": 38.1, "mean_absolute_difference_in_changes_between_members_as_percent_of_their_mean_size": null}}}]}